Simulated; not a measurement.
{"formula": "Ba2TaO3N", "space_group": "Immm", "property": "electric field gradients and quadrupole couplings", "method": {"name": "r²SCAN", "program": "dft", "known_error": "In our tests on 74 crystals, 83 quadrupole couplings of various elements lay typically 10% from the measured ones, and within 25% four times in five, though small ones can be far off."}, "notes": ["The gradients are for atoms at rest. Vzz is the tensor's principal value of largest size. A coupling is the size of eQVzz/h, for the isotope's tabulated quadrupole moment Q (Stone, IAEA, INDC(NDS)-0833, 2021). A site's number counts its element's sites in the structure's order.", "Spin–orbit coupling is left out, which can move the gradients at and beside Ta. In our tests it moved some heavy elements' by next to nothing, and Bi's in Bi₂Se₃ by over half.", "The remaining notes are on the crystal's structure and ground state.", "The gap in r²SCAN is typically 20 to 30% too narrow, by our tests."], "caution": "Some of these results are doubtful; see the notes after them.", "values": {"sites": {"Ba": {"Vzz_1e21_V_per_m2": -5.37, "asymmetry": 0.89, "isotope": "137Ba", "quadrupole_coupling_size_MHz": 30.7, "highest_NQR_line_MHz": 17.2}, "Ta": {"Vzz_1e21_V_per_m2": -29.1, "asymmetry": 0.81, "isotope": "181Ta", "quadrupole_coupling_size_MHz": 2232, "highest_NQR_line_MHz": 445}, "O1": {"Vzz_1e21_V_per_m2": 2.59, "asymmetry": 0.53, "isotope": "17O", "quadrupole_coupling_size_MHz": 1.61, "highest_NQR_line_MHz": 0.459}, "O2": {"Vzz_1e21_V_per_m2": 1.29, "asymmetry": 0.44, "isotope": "17O", "quadrupole_coupling_size_MHz": 0.798, "highest_NQR_line_MHz": 0.231}, "N": {"Vzz_1e21_V_per_m2": -2.6, "asymmetry": 0.38, "Vzz_axis": "along b (towards a neighbouring Ta)", "isotope": "14N", "quadrupole_coupling_size_MHz": 1.29, "highest_NQR_line_MHz": 1.09}}}, "structure": {"cell": {"a": 4.08, "b": 4.122, "c": 13.5}, "sites": [["Ba", "4i", 0, 0, 0.3541], ["Ta", "2a", 0, 0, 0], ["O", "2b", 0, 0.5, 0.5], ["O", "4i", 0, 0, 0.1504], ["N", "2d", 0.5, 0, 0.5]], "relaxed_in": "r²SCAN", "starting_structure": "a calculated one, made by putting other elements into a structure from the Materials Project or the Crystallography Open Database and relaxing it with the learned potential PET-OMat"}, "ground_state": {"method": "r²SCAN", "program": "dft", "energy_above_hull_meV_per_atom": 42, "magnetic_order": "none"}, "notes_on_the_results": {"notes": ["By Löwdin's projections, N's p orbital along the axis of Vzz holds 1.48 electrons, and the two across it 1.38 each on average. These counts move charge from anions to cations, so they compare only between sites with like neighbours, and to about 0.03 electron. In our tests an imbalance of under 0.2 electron followed the gradient poorly.", "Where the asymmetry is near 1, Vzz's sign and axis say little.", "The remaining notes are on the crystal's structure and ground state.", "The crystal lies 42 meV per atom above another structure of this formula, one from OQMD in space group Cmcm."]}, "run_times": {"this_property": ["r²SCAN single point with electric field gradients (7 atoms, 336 k-points): 8 s on 4 vCPUs (AMD EPYC).", "r²SCAN single point (7 atoms, 336 k-points): 11 s on 4 vCPUs (AMD EPYC).", "Together these used 76 vCPU-seconds."]}}